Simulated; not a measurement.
{"formula": "CuInO2", "space_group": "R-3m", "property": "electronic permittivity and Born charges", "method": {"name": "HSE06 perturbation theory, with the ions held, on the structure from r²SCAN", "program": "dft", "known_error": "In our tests of HSE06 on 19 crystals without moments, the electronic permittivity was typically 2% from the measured one, and at worst 35% too low."}, "notes": ["The indices and the reflectance, at normal incidence, hold well below the gap and above the vibrations, and the polarisability is by Clausius and Mossotti's relation. A single permittivity is a mean over directions, and the single index and the reflectance follow from the mean electronic permittivity. The principal indices are listed lowest first, and the birefringence is their spread.", "Tensors have x along a and y in the plane of a and b, and a Born tensor is that of the atom at its site's listed position, with a row for each direction of the field.", "The structure's stability wasn't tested in HSE06.", "The remaining notes are on the crystal's structure and ground state.", "r²SCAN binds monovalent Cu in oxides too weakly against divalent Cu and the metal, by about 0.1 eV for each Cu atom in our test against measurement. So it makes Cu₂O unstable against CuO and Cu, though the real one is stable.", "r²SCAN puts Cu's and Ag's filled d levels too high, so such a compound's gap is typically 0.8 to 1.5 eV too narrow, and can close."], "caution": "Some of these results are doubtful; see the notes after them.", "structure": {"cell": {"a": 3.307, "c": 17.317}, "sites": [["Cu", "3a", 0, 0, 0], ["In", "3b", 0, 0, 0.5], ["O", "6c", 0, 0, 0.1056]], "relaxed_in": "r²SCAN", "starting_structure": "a measured one from the Crystallography Open Database"}, "values": {"electronic_permittivity": 4.35, "refractive_index": 2.09, "principal_refractive_indices": [1.969, 2.141, 2.141], "birefringence": 0.172, "reflectance_below_the_gap": 0.124, "electronic_polarisability_Å3_per_formula_unit": 6.89, "electronic_permittivity_tensor": [[4.58, 0, 0], [0, 4.58, 0], [0, 0, 3.88]], "born_charges_e": [{"site": "Cu", "mean": 0.7, "tensor": [[0.29, 0, 0], [0, 0.29, 0], [0, 0, 1.53]]}, {"site": "In", "mean": 3.27, "tensor": [[3.55, 0, 0], [0, 3.55, 0], [0, 0, 2.71]]}, {"site": "O", "mean": -1.98, "tensor": [[-1.92, 0, 0], [0, -1.92, 0], [0, 0, -2.12]]}]}, "ground_state": {"method": "r²SCAN", "program": "dft", "energy_above_hull_meV_per_atom": 21, "magnetic_order": "none"}, "notes_on_the_results": {"notes": ["Where the gap without exact exchange is narrow or closed, as it is here, HSE06's electronic permittivity can be far off."]}, "run_times": {"this_property": ["HSE06 single point (4 atoms, 196 k-points): 56 s on 16 vCPUs (AMD EPYC).", "HSE06 DFPT permittivity and Born charges with their ground state (4 atoms, 196 k-points, 256-point k-mesh for the field's response in a reduced basis, 4×4×4 k-mesh for the exact exchange in that response): 9.2 min on 16 vCPUs (AMD EPYC).", "Together these used 2.7 vCPU-hours."]}}